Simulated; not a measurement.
{"formula": "Hf2ON2", "space_group": "P1", "property": "point defect", "of": {"defect": "interstitial Hf"}, "method": {"name": "r²SCAN supercell at one k-point, searched from several starting structures in PBEsol, corrected for its size, and set against HSE06's band edges", "program": "VASP 6.6.1, with our DFT code for the band edges and the permittivity, and pydefect 0.10.1 for the correction"}, "notes": ["Charges from +4 to −2 were calculated, in a supercell of 80 atoms whose images lie 10.0 Å apart. There, at one mean-value k-point, away from Γ, VASP relaxed 15 defect structures with PBEsol, and then, with r²SCAN, the best at each charge that the defect held. A relaxation stops, often at its first step in the second functional, once it is predicted to gain under 4 meV more in the first or 8 meV in the second, and that gain is counted. One that runs out of steps may have up to 50 meV left. The size correction (after Kumagai and Oba) uses a static permittivity of 23 to 25 by axis.", "The remaining notes are on the crystal's structure and ground state.", "The gap in r²SCAN is typically 20 to 30% too narrow, by our tests."], "caution": "Some of these results are doubtful; see the notes after them.", "structure": {"cell": {"a": 8.689, "b": 8.705, "c": 8.704, "alpha": 109.6, "beta": 109.45, "gamma": 109.24}, "sites": [["Hf", "1a", 0, 0, 0], ["Hf", "1a", 0.0036, 0.509, 0.5024], ["Hf", "1a", 0.0485, 0.2622, 0.7332], ["Hf", "1a", 0.2193, 0.4714, 0.1884], ["Hf", "1a", 0.2426, 0.21, 0.4716], ["Hf", "1a", 0.2614, 0.7278, 0.9696], ["Hf", "1a", 0.2842, 0.9717, 0.7633], ["Hf", "1a", 0.4716, 0.1842, 0.2251], ["Hf", "1a", 0.4976, 0.427, 0.9391], ["Hf", "1a", 0.5028, 0.9376, 0.4332], ["Hf", "1a", 0.5329, 0.755, 0.7152], ["Hf", "1a", 0.7135, 0.4679, 0.6879], ["Hf", "1a", 0.7543, 0.712, 0.4826], ["Hf", "1a", 0.7638, 0.2411, 0.983], ["Hf", "1a", 0.7929, 0.9817, 0.2628], ["Hf", "1a", 0.966, 0.6921, 0.2267], ["O", "1a", 0.2181, 0.737, 0.2147], ["O", "1a", 0.2675, 0.2728, 0.2509], ["O", "1a", 0.4764, 0.4942, 0.7071], ["O", "1a", 0.5198, 0.995, 0.7045], ["O", "1a", 0.7063, 0.6915, 0.2039], ["O", "1a", 0.7351, 0.9845, 0.0087], ["O", "1a", 0.7841, 0.9939, 0.5165], ["O", "1a", 0.9798, 0.4867, 0.7519], ["N", "1a", 0.0088, 0.2545, 0.4631], ["N", "1a", 0.023, 0.7732, 0.5079], ["N", "1a", 0.0232, 0.9498, 0.2317], ["N", "1a", 0.2067, 0.9504, 0.9643], ["N", "1a", 0.2442, 0.1803, 0.7019], ["N", "1a", 0.2885, 0.71, 0.7361], ["N", "1a", 0.2988, 0.4987, 0.9874], ["N", "1a", 0.4777, 0.6789, 0.4401], ["N", "1a", 0.4879, 0.1847, 0.4888], ["N", "1a", 0.5248, 0.9567, 0.2013], ["N", "1a", 0.5279, 0.2348, 0.0209], ["N", "1a", 0.7202, 0.4496, 0.4306], ["N", "1a", 0.7634, 0.4649, 0.9413], ["N", "1a", 0.7921, 0.7531, 0.7483], ["N", "1a", 0.9758, 0.2032, 0.9232], ["N", "1a", 0.9959, 0.4529, 0.2464]], "relaxed_in": "r²SCAN", "starting_structure": "a calculated one from the Materials Project"}, "values": {"host_band_gap_eV": 3.17, "stable_charges": [4, 3, 2, 1, 0, -2], "further_charges_may_be_stable": true, "transition_levels": [{"charges": "+4/+3", "above_valence_band_eV": 1.76, "below_conduction_band_eV": 1.41}, {"charges": "+3/+2", "above_valence_band_eV": 2.11, "below_conduction_band_eV": 1.05}, {"charges": "+2/+1", "above_valence_band_eV": 2.69, "below_conduction_band_eV": 0.47}, {"charges": "+1/0", "above_valence_band_eV": 2.88, "below_conduction_band_eV": 0.28}, {"charges": "0/-2", "above_valence_band_eV": 3.12, "below_conduction_band_eV": 0.05}], "formation_energy_with_fermi_level_at_valence_band_top_eV": {"+4": -2.09, "+3": -0.33, "+2": 1.78, "+1": 4.47, "0": 7.36, "-1": 10.53, "-2": 13.6}, "formation_energy_with_fermi_level_in_mid_gap_eV": 4.24, "growth_for_these_energies": {"favours_the_defect": "most", "chemical_potentials_from_elements_at_0_K_eV": {"Hf": -2.37}, "in_equilibrium_with": ["solid Hf₃O₃N₂ from our own calculations", "solid Hf₇N₈ from OQMD"]}, "opposite_growth": {"chemical_potentials_from_elements_at_0_K_eV": {"Hf": -3.0}, "in_equilibrium_with": ["N₂ gas at 1000 K and 1 bar", "solid Hf₃O₃N₂ from our own calculations"], "adds_to_formation_energy_eV": 0.63}, "unpaired_electrons": {"+4": 0, "+3": 1, "+2": 0, "+1": 1, "0": null, "-2": 0}, "capture_of_a_carrier": {"charge_before": 3, "captures": "hole", "zero_phonon_line_eV": 1.76, "relaxation_energy_eV": 0.56, "mean_phonon_energy_meV": 62, "huang_rhys_factor": 9.1, "classical_barrier_to_nonradiative_capture_eV": 0.64, "emission_peak_if_radiative_eV": 1.2, "emission_width_at_300_K_eV": 0.48}}, "ground_state": {"method": "r²SCAN", "program": "our DFT code", "energy_above_hull_meV_per_atom": 0, "magnetic_order": "none"}, "notes_on_the_results": {"notes": ["Aligned by the mean electrostatic potential, HSE06's valence-band top lies 0.46 eV below r²SCAN's, and its conduction-band bottom 0.25 eV above r²SCAN's, whose gap is 2.45 eV with the supercell's settings. These values leave out spin–orbit coupling, which hardly changes the ground state's gap. Unless it is said below, a deep level stays put while those edges move, so its depth changes by that edge's shift.", "The level (0/−2) takes more than one electron at once, but there the charge −1 lies 0.06 eV higher, so near that a negative U isn't shown.", "At a charge of +4, it has 4 N at 2.06 to 2.29 Å and 2 O at 2.08 to 2.20 Å. At a charge of +3, with one unpaired electron and 71% of the atoms' spin on two Hf, it has 4 N at 2.08 to 2.34 Å and 2 O at 2.10 to 2.24 Å, and one Hf atom has moved 0.7 Å away from it. At a charge of +2, it has 4 N at 2.08 to 2.38 Å and 2 O at 2.11 to 2.28 Å, and one Hf atom has moved 0.7 Å away from it. At a charge of +1, with one unpaired electron and 67% of the atoms' spin on two Hf, it has 2 O at 2.13 to 2.31 Å and 4 N at 2.13 to 2.35 Å. At a charge of 0, with two unpaired electrons and 53% of the atoms' spin on two Hf, it has 2 O at 2.17 to 2.32 Å and 4 N at 2.19 to 2.32 Å.", "From its element at 0 K, whatever else that would form, it costs 2.37 eV less.", "At a charge of +3 the defect can capture a hole from the valence-band top, which frees 1.76 eV. The atoms then move, by 1.8 amu^½ Å in mass-weighted distance, and give 0.56 eV to phonons, so the emission peaks at 1.20 eV. Of that relaxation, 0.19 eV is the correction for the cell's size, mostly for the ions' polarisation beyond it. The motion and its forces are only those within the cell. By the forces that set off that motion, the phonons' mean energy is 62 meV, and so the Huang–Rhys factor is 9.1. That makes the band 0.44 eV wide at half its height in the cold, and 0.48 eV at 300 K. The two states' parabolas cross 0.64 eV up, which is the classical barrier to capture without light. Any error in HSE06's gap passes into these energies. Stiff modes rule the phonons' mean energy, so the Huang–Rhys factor is a lower bound. This isn't the light of a transition within Hf's own d or f shells, which wasn't calculated. The hole is taken from its band's edge, though by this method it first traps itself in this crystal, by perhaps 0.23 eV, which would lower the zero-phonon line by as much. In our tests in GaN, this method's emission peaks were 0.15 to 0.9 eV too low.", "Where Hf has a partly filled d or f shell, its levels are less sure, since r²SCAN misplaces such a shell. The spin isn't settled, since with no unpaired electrons the charge of 0 lies only about 0.12 eV higher than with two. That near the conduction-band bottom, and at so high a charge, (0/−2) may not lie in the gap at all, given the error of the correction for the cell's size.", "N₂ and O₂ are taken as no richer than at 1000 K and 1 bar, and all else is at 0 K. With the Fermi level less than 0.52 eV above the valence-band top its energy is below zero, so it would form until it had pushed the Fermi level back.", "The size correction reaches 1.7 eV, so the energy at a charge of +4 is less sure. The level (0/−2) lies inside r²SCAN's own conduction band, and would leave the gap if it moved with that edge to HSE06's. The charge +1 is stable by only 0.10 eV, which is within this method's error, so it may not be stable at all. Its structure at a charge of −2 isn't described here, and may differ by bonds that are broken or made. Each charge's spin was chosen at a k-point that splits degenerate levels, and in PBEsol unless another came close there, so a higher one may be the true one. Only its likeliest places were calculated, so a lower one may have been missed. Only the nearest neighbours are listed, so longer bonds may be left out. HSE06 often makes so wide a gap too narrow, by a few tenths of an eV or, in the widest, by over 2 eV, so levels may lie further from one edge or both than is given, and one just inside the true gap may be missed. The edges' error also passes into the formation energies of charged states, and of those with a shallow or localised carrier.", "Another form of this crystal is 2 meV per atom lower, so this one may be unstable to a distortion that this supercell can't hold."], "on_the_method": {"known_error": "This sort of defect wasn't checked systematically, but donors' levels deeper than 0.1 eV were 0.4 eV from measured ones on average, and anion vacancies' 0.6 eV; formation energies were 0.5 eV off for Schottky and Frenkel pairs, nearly all in halides, and a like calculation of neutral oxygen vacancies was 0.8 eV off."}}, "run_times": {"this_property": ["Our DFT code, r²SCAN single point (40 atoms, 3×3×3 k-mesh): 23 s on 16 vCPUs (AMD EPYC).", "Our DFT code, HSE06 single point with band energies (40 atoms, 3×3×3 k-mesh, bands at 1 k-point): 13 min on 32 vCPUs (Intel Xeon).", "Our DFT code, r²SCAN single point with band energies (40 atoms, 48 k-points, bands at 4 k-points): 51 s on 16 vCPUs (AMD EPYC).", "Our DFT code, r²SCAN DFPT Γ-point phonons, permittivity and Born charges with their ground state (40 atoms, 3×3×3 k-mesh, further k-points of its own for the field's response): 11 min on 16 vCPUs (AMD EPYC).", "pydefect, finite-size charge corrections, 20 runs: 2 to 3 s each on 4 vCPUs, summing to 49 s.", "Its runs, timed or not, include those on the perfect crystal, and any on an element, but not those behind its hull of competing phases."]}}